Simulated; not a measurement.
{"material": "amorphous Si₆₉Ca₂₅Zr₆ oxide", "family": "silicate glasses and oxynitrides", "design": {"base": "Si", "second": "Ca", "second_percent": 25, "third": "Zr", "third_percent": 6, "fourth": null, "fourth_percent": 0, "nitrogen": 0}, "nominal_atomic_percent": {"Ca": 9.09, "O": 63.64, "Si": 25.09, "Zr": 2.18}, "method": "One cell of this glass, which learned potentials quenched from the melt and DFT then relaxed. One cell's values scatter about the glass's. Springs kept the hot anions from pairing. So fast a quench leaves more disorder than a real glass has, and the composition may really crystallise or unmix. VASP then calculated the cells in r²SCAN+rVV10 at one k-point, without spin. A cell counts as relaxed if no force is over 0.15 eV/Å. A learned potential proposes how the ions follow a strain or a field, and directions in which it slides are pinned. That can leave one cell's modulus a fifth too high. The moduli are Voigt's averages, an upper bound. Neighbours are counted within 1.32 times the cation's usual distance to its three nearest anions, and their means are over the cations. The mean bond length averages each kind of bond's median. The formation energy is from the elements' crystals and molecules, whose runs had their own cutoff and k-meshes, with no correction. The electrons' responses are plain r²SCAN's. The spectrum is of independent electrons on a finer mesh, with the empty bands raised by HSE06's shift. Tauc's line is fitted where α is 30,000 to 200,000 per cm, and no gap is given where it ends well below the cells' lowest transitions. The index is at 633 nm, from ε∞ in a finite field, with that spectrum's dispersion.", "check_against_measurements": {"summary": "Against measurements on dense films and bulk glasses of oxides and oxynitrides, this method's mean error, and its root-mean-square error in a change, were: density 1% low and 5% (45 cases); Young's modulus 18% low and 21% (29 cases); index 1% high and 3% (34 cases); dielectric constant κ 3% low and 37% (76 cases); Tauc gap 13% low and 23% (31 cases, and 1 with no value). Over amorphous materials of all sorts, they were 1% high and 2% for 50 bond lengths, and 1% high and 13% for 53 coordination numbers. No formation energy or thermal conductivity was compared.", "properties": {"density": {"bar": "met", "least_change_taken_as_resolved": "12%"}, "Young's modulus": {"bar": "missed, with an error in a change of 21% (23% among films), against a bar of 11% and 64% for predicting no change", "least_change_taken_as_resolved": "26%"}, "refractive index": {"bar": "missed, with an error in a change of 4.1% among films, against a bar of 3.5% and 19% for predicting no change", "least_change_taken_as_resolved": "7%"}, "dielectric constant κ": {"bar": "missed, with an error in a change of 37% (45% among films), against a bar of 15% and 90% for predicting no change", "least_change_taken_as_resolved": "45%"}, "Tauc gap": {"bar": "missed, with an error in a change of 23%, against a bar of 9% and 39% for predicting no change", "least_change_taken_as_resolved": "26%"}, "mean bond length": {"bar": "missed, with an error in a change of 2.7% among films, against a bar of 2% and 22% for predicting no change", "least_change_taken_as_resolved": "4%"}, "mean coordination number": {"bar": "missed, with an error in a change of 13% (15% among films), against a bar of 10% and 69% for predicting no change", "least_change_taken_as_resolved": "17%"}}}, "atoms_in_the_cell": {"Ca": 9, "O": 63, "Si": 25, "Zr": 2}, "density_g_per_cm3": 2.693, "youngs_modulus_gpa": 65.172, "mean_coordination": 4.5, "mean_bond_length_angstrom": 1.888, "formation_energy_ev_per_atom": -3.103, "static_dielectric_constant": 6.22, "refractive_index": 1.589, "tauc_gap_ev": 5.937, "bulk_modulus_gpa": 40.224, "shear_modulus_gpa": 26.494, "electronic_dielectric_constant": 2.486, "hse06_gap_between_levels_at_gamma_ev": 5.567, "failures": [], "structure_from_the_learned_potential": {"cubic_cell_side_angstrom": 11.214, "positions_angstrom": {"Ca": [[7.464, 10.716, 8.473], [6.899, 1.815, 3.656], [9.05, 5.465, 3.292], [8.822, 7.901, 10.113], [8.905, 4.22, 10.762], [4.793, 2.215, 1.387], [9.615, 8.877, 5.491], [0.866, 9.68, 0.351], [5.628, 2.183, 8.979]], "O": [[9.378, 9.612, 7.598], [10.562, 9.385, 9.94], [9.304, 1.716, 0.245], [4.958, 0.535, 2.919], [7.031, 1.935, 1.405], [10.566, 8.061, 1.02], [2.697, 10.644, 9.63], [2.606, 0.333, 0.837], [5.301, 7.316, 1.162], [3.613, 6.578, 6.211], [0.773, 10.355, 7.905], [1.356, 5.809, 5.153], [0.666, 5.005, 8.283], [0.319, 3.903, 3.587], [0.351, 10.091, 4.926], [1.465, 1.555, 8.366], [1.012, 3.334, 5.977], [3.249, 6.308, 3.49], [3.689, 3.266, 8.708], [4.425, 1.833, 5.574], [9.908, 0.509, 9.0], [3.221, 0.03, 7.103], [1.44, 8.158, 3.725], [7.859, 7.905, 1.043], [5.826, 0.589, 7.424], [0.056, 1.281, 4.001], [4.713, 4.176, 10.952], [6.576, 6.676, 7.578], [4.424, 8.342, 7.88], [9.233, 7.826, 3.618], [10.552, 2.998, 9.713], [9.732, 2.797, 6.964], [8.182, 10.682, 1.091], [2.814, 8.133, 1.516], [4.657, 1.027, 10.613], [9.213, 10.606, 3.994], [11.029, 10.362, 2.262], [5.117, 6.582, 9.694], [4.828, 9.15, 2.913], [2.061, 7.242, 8.372], [6.773, 8.702, 9.205], [2.516, 2.812, 11.135], [0.497, 0.861, 10.824], [7.29, 0.941, 10.123], [2.815, 10.39, 4.036], [8.379, 3.25, 4.558], [4.373, 9.684, 0.252], [8.715, 5.876, 9.043], [2.517, 5.258, 10.133], [3.55, 4.259, 5.186], [0.395, 6.614, 10.434], [5.092, 3.168, 3.382], [7.052, 5.975, 2.782], [6.585, 4.445, 9.117], [1.089, 6.261, 1.86], [2.557, 2.354, 3.685], [2.3, 8.77, 6.18], [9.93, 5.47, 1.031], [0.842, 2.206, 1.752], [7.815, 4.551, 6.788], [6.926, 5.585, 0.186], [5.063, 10.514, 5.26], [10.091, 4.972, 5.484]], "Si": [[3.072, 7.744, 7.189], [10.508, 10.215, 8.58], [3.283, 3.84, 10.095], [4.399, 8.597, 1.457], [2.148, 7.168, 2.665], [4.44, 10.511, 3.736], [11.093, 6.536, 0.793], [4.63, 0.428, 6.377], [3.706, 11.034, 10.87], [2.07, 0.079, 8.231], [2.99, 5.728, 5.002], [10.772, 10.986, 3.734], [7.828, 0.915, 0.438], [1.807, 9.36, 4.752], [1.623, 1.608, 0.51], [7.517, 5.442, 8.08], [3.938, 2.886, 4.428], [6.805, 6.729, 1.443], [10.319, 1.497, 10.229], [5.73, 7.662, 8.597], [5.765, 5.254, 10.322], [0.407, 4.513, 5.102], [0.981, 2.43, 3.338], [8.961, 3.766, 5.937], [1.395, 6.033, 9.264]], "Zr": [[9.154, 9.134, 2.161], [0.321, 3.084, 7.834]]}}, "structure_relaxed_by_dft": {"cubic_cell_side_angstrom": 11.159, "positions_angstrom": {"Ca": [[7.438, 10.663, 8.468], [6.981, 1.737, 3.586], [9.028, 5.436, 3.274], [8.807, 7.802, 10.034], [8.828, 4.16, 10.69], [4.748, 2.255, 1.433], [9.44, 8.876, 5.474], [0.879, 9.625, 0.372], [5.574, 2.196, 8.906]], "O": [[9.317, 9.532, 7.591], [10.479, 9.351, 9.946], [9.27, 1.701, 0.26], [4.963, 0.499, 2.887], [6.982, 2.028, 1.358], [10.531, 8.024, 1.061], [2.672, 10.554, 9.645], [2.612, 0.334, 0.883], [5.272, 7.243, 1.146], [3.658, 6.581, 6.172], [0.77, 10.249, 7.891], [1.395, 5.805, 5.159], [0.662, 4.989, 8.221], [0.335, 3.93, 3.571], [0.297, 10.028, 4.897], [1.48, 1.512, 8.342], [1.038, 3.309, 5.938], [3.251, 6.268, 3.449], [3.62, 3.284, 8.651], [4.288, 1.769, 5.597], [9.857, 0.505, 8.951], [3.233, 11.089, 7.13], [1.421, 8.117, 3.668], [7.825, 7.87, 1.01], [5.825, 0.576, 7.379], [0.094, 1.299, 4.025], [4.679, 4.161, 10.899], [6.531, 6.645, 7.513], [4.411, 8.356, 7.835], [9.125, 7.837, 3.598], [10.534, 2.983, 9.677], [9.694, 2.77, 6.939], [8.054, 10.682, 1.128], [2.79, 8.073, 1.458], [4.627, 1.054, 10.567], [9.119, 10.636, 3.983], [10.944, 10.358, 2.251], [5.058, 6.552, 9.618], [4.76, 9.051, 2.925], [2.059, 7.226, 8.321], [6.76, 8.646, 9.17], [2.488, 2.803, 11.094], [0.505, 0.823, 10.782], [7.257, 1.001, 10.048], [2.768, 10.368, 4.006], [8.423, 3.219, 4.483], [4.409, 9.646, 0.27], [8.683, 5.804, 8.942], [2.473, 5.254, 10.122], [3.578, 4.242, 5.182], [0.357, 6.615, 10.358], [5.168, 3.094, 3.454], [7.036, 5.896, 2.737], [6.528, 4.418, 9.038], [1.085, 6.184, 1.832], [2.59, 2.397, 3.602], [2.271, 8.728, 6.125], [9.85, 5.44, 0.997], [0.804, 2.201, 1.748], [7.749, 4.506, 6.694], [6.91, 5.567, 0.133], [5.029, 10.417, 5.238], [10.063, 4.969, 5.49]], "Si": [[3.07, 7.734, 7.14], [10.449, 10.145, 8.564], [3.24, 3.838, 10.059], [4.38, 8.529, 1.443], [2.136, 7.113, 2.624], [4.402, 10.442, 3.714], [11.027, 6.5, 0.781], [4.603, 0.375, 6.366], [3.708, 10.984, 10.852], [2.065, 0.026, 8.23], [3.031, 5.711, 4.978], [10.692, 10.975, 3.729], [7.763, 0.962, 0.429], [1.763, 9.316, 4.708], [1.612, 1.593, 0.531], [7.461, 5.395, 7.993], [3.952, 2.857, 4.44], [6.788, 6.679, 1.413], [10.283, 1.48, 10.188], [5.698, 7.636, 8.542], [5.72, 5.232, 10.247], [0.434, 4.52, 5.098], [0.995, 2.452, 3.326], [8.942, 3.737, 5.889], [1.379, 6.025, 9.209]], "Zr": [[9.083, 9.128, 2.133], [0.357, 3.055, 7.798]]}}, "run_times": ["melt and quench on the learned potential PET-MAD-S 1.6 (with VASP's single points, to correct its pressure), 6 runs (99 to 102 atoms): 5,565 to 7,240 s each on 4 vCPUs (AMD EPYC).", "r²SCAN+rVV10 relaxation in VASP, 6 runs (99 to 102 atoms): 332 to 1,411 s each on 16 vCPUs (AMD EPYC, Intel Xeon).", "r²SCAN response to a field in VASP, 4 runs (99 to 102 atoms): 1,214 to 1,845 s each on 16 vCPUs (AMD EPYC, Intel Xeon).", "r²SCAN+rVV10 force constants in VASP, 4 runs (99 to 102 atoms): 454 to 804 s each on 16 vCPUs (AMD EPYC).", "r²SCAN+rVV10 elastic constants in VASP, 6 runs (99 to 102 atoms): 997 to 1,269 s each on 16 vCPUs (AMD EPYC).", "HSE06 levels in VASP, 4 runs (99 to 102 atoms): 184 to 204 s each on 16 vCPUs (AMD EPYC, Intel Xeon).", "r²SCAN optical spectrum in VASP, 4 runs (99 to 102 atoms): 395 to 1,015 s each on 16 vCPUs (AMD EPYC, Intel Xeon)."]}